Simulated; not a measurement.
{"formula": "ScWN3", "space_group": "R3c", "property": "dielectric response", "method": {"name": "r²SCAN perturbation theory, at 0 K", "program": "dft", "known_error": "In our tests against measurements, in r²SCAN, electronic permittivities over 5, in transition metals' compounds, were typically 16% too high (12 crystals), and static ones over 40 were from 6 to 130% too high, the largest worst (8, mostly measured at room temperature)."}, "notes": ["The indices and the reflectance, at normal incidence, hold well below the gap and above the vibrations, and the polarisability is by Clausius and Mossotti's relation. A single permittivity is a mean over directions, and the single index and the reflectance follow from the mean electronic permittivity. The principal indices are listed lowest first, and the birefringence is their spread.", "Tensors have x along a and y in the plane of a and b, and a Born tensor is that of the atom at its site's listed position, with a row for each direction of the field.", "The listed frequencies are harmonic, at Γ and transverse, with each degenerate set given once. Stability away from Γ wasn't calculated.", "The values leave out spin–orbit coupling.", "The remaining notes are on the crystal's structure and ground state.", "The gap in r²SCAN is typically 20 to 30% too narrow, by our tests.", "With spin–orbit coupling a gap in r²SCAN is usually too narrow, so it needn't be nearer the real one than the gap without."], "caution": "Some of these results are doubtful; see the notes after them.", "values": {"static_permittivity": 67.4, "electronic_permittivity": 11.3, "ionic_permittivity": 56.1, "refractive_index": 3.36, "principal_refractive_indices": [3.006, 3.521, 3.521], "birefringence": 0.515, "reflectance_below_the_gap": 0.293, "electronic_polarisability_Å3_per_formula_unit": 10.7, "static_permittivity_tensor": [[89.6, 0, 0], [0, 89.6, 0], [0, 0, 23.0]], "electronic_permittivity_tensor": [[12.4, 0, 0], [0, 12.4, 0], [0, 0, 9.04]], "born_charges_e": [{"site": "Sc", "mean": 4.43, "tensor": [[4.83, 1.1, 0], [-1.1, 4.83, 0], [0, 0, 3.63]]}, {"site": "W", "mean": 8.05, "tensor": [[9.38, 1.71, 0], [-1.71, 9.38, 0], [0, 0, 5.4]]}, {"site": "N", "mean": -4.16, "tensor": [[-3.09, 0.55, 0.51], [0.95, -6.38, -1.62], [0.65, -1.37, -3.01]]}], "infrared_active_frequencies_cm-1": [161, 183, 213, 252, 296, 335, 339, 426, 436, 509, 656, 712, 777], "permittivity_that_each_adds": [1.17, 29.2, 0.41, 8.46, 1.36, 6.2, 3.04, 2.44, 0.66, 0.33, 2.26, 0.07, 0.53], "other_optical_frequencies_cm-1": [177, 291, 370, 589, 961], "highest_polar_longitudinal_frequency_cm-1": 866}, "structure": {"cell": {"a": 5.318, "c": 14.16}, "sites": [["Sc", "6a", 0, 0, 0], ["W", "6a", 0, 0, 0.2207], ["N", "18b", 0.0545, 0.3402, 0.2782]], "relaxed_in": "r²SCAN", "starting_structure": "a calculated one from the Alexandria database"}, "ground_state": {"method": "r²SCAN", "program": "dft", "energy_above_hull_meV_per_atom": 49, "magnetic_order": "none"}, "notes_on_the_results": {"notes": ["The k-mesh may be coarse for the vibrations. It wasn't refined further, since a small error in their forces would change the static permittivity by under 4%.", "Of the 56.1 that the ions add to the mean permittivity, 29.2 comes from the vibration at 183 cm⁻¹ (kinetic energy 41% N, 35% Sc and 24% W), 8.46 from that at 252 cm⁻¹ (75% Sc, 15% N and 10% W) and 6.20 from that at 335 cm⁻¹ (93% N). The lowest vibration that adds 0.1 or more is at 161 cm⁻¹ (78% W and 13% Sc), and adds 1.17. The polar vibrations' mean frequency, weighted by what each adds and taken over inverse squares, is 218 cm⁻¹.", "The lowest optical vibration's kinetic energy is 78% W and 13% Sc, and the highest one's 99% N.", "In this method a strain lowers the structure's energy, so it is mechanically unstable, and these values are for it undistorted."]}, "run_times": {"this_property": ["r²SCAN DFPT Γ-point phonons, permittivity and Born charges with their ground state (10 atoms, 5×5×5 k-mesh, further k-points of its own for the field's response): 23 s on 16 vCPUs (AMD EPYC)."]}}